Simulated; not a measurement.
{"step": "AlCl2F* → AlClF* + Cl*", "face": "CoAl(110)", "about": "Part of a network of reactions for the thermal atomic layer deposition of CoAl on itself. The slab was cut from the crystal at rev-vdW-DF2's lattice (a = 2.839 Å), and is 6.2 Å thick, with its lowest 50% of atoms held and Al and Co outermost. It's the face that NiAl and RhAl have lowest in rev-vdW-DF2, and its surface energy is 5% above that of CoAl's own lowest, (210), at the middle of the film's range of chemical potentials. In rev-vdW-DF2's tests of this slab with Cl, CO and an adatom, a finer k-mesh than the energies' moved an energy of adsorption by up to 0.02 eV (0.8%), a wider cell (where the site was the same) by 0.006 eV (0.3%), and more held layers by 0.04 eV (1.9%), where the percentages are of those energies' mean size. The clean slab has no moment in rev-vdW-DF2, but r²SCAN+rVV10 has a magnetic state that is 41 meV an atom lower, which isn't used.", "method": "Plane-wave PAW DFT in our DFT code. rev-vdW-DF2 made the structures and vibrations, from starts that learned potentials proposed, and r²SCAN+rVV10, optB88-vdW and RPBE are single points on those structures. optB88-vdW is close kin to rev-vdW-DF2, so their agreement shows little, and RPBE has no dispersion, so it binds large fragments too weakly. A star marks what is adsorbed. Each fragment is alone in its cell on a clean face, where a film that grows is crowded and rough. Energies are electronic, with no zero-point energy unless they say so. The slab is Al32Co32, with its lowest 32 atoms held, in a cell of 0.91 nm² by 22.5 Å, with a dipole correction. Its k-mesh is 2×2 shifted for structures and 3×3 shifted for energies, which are extrapolated from a Gaussian smearing of 0.2 eV. Each energy had a search for lower electronic states. rev-vdW-DF2's also tested for a magnet, and the other methods have spin only where it found one. Wavenumbers are with the slab held still, so by the reduced mass the stretch of a bond to one of its atoms is too low, by up to about half where that atom is much the lighter. Reactants and products are each at their lowest found, and apart, from runs that aren't among those timed here. Free molecules and solids were relaxed in rev-vdW-DF2 too, in cells and meshes of their own, and each method has one cutoff for them and the slab. Atoms count as bonded within 1.22 times the sum of their covalent radii plus 0.1 Å, and hollows of different stacking aren't told apart.", "search": "The learned potential PET-MAD began 18 scans and 40 guesses with the bonds half made, and refined the lowest, which it also tried at 24 other places. Another learned potential climbed from 32 copies of the lowest tops. DFT tried 3 of the lowest paths, and a lower one may exist. Moves between sites and conformers are taken to be faster than the step. One calculator jumped between all these structures, which is the likely cause of any warning on its trajectory's energy.", "known_errors": ["Against 15 barriers of small molecules on Ru, Rh, Ir and NiAl, derived from measurements (three are those of functionals that match molecular beams, one of them RPBE), the mean absolute error was 0.41 eV (46% of the mean size) in rev-vdW-DF2, 0.50 (55%) in r²SCAN+rVV10, 0.35 (39%) in optB88-vdW and 0.16 (18%) in RPBE. On average rev-vdW-DF2 put the 7 from the gas 0.56 eV (77%) too low, the 5 splittings on the surface 0.29 eV (31%) too low and the 3 recombinations 0.28 eV (22%) too high. In rev-vdW-DF2, 29 differences between them of over 0.2 eV (0.87 on average) were 58% off, and 86% had the right sign. So rev-vdW-DF2 missed our pass mark (0.2 eV and 25%, with differences under 50% off and 85% right in sign). RPBE met it. Trends between faces are barely tested. No measured case had a halogen, a precursor or a large ligand, or was on Mo or a silicide.", "In all 26 whole reactions that were checked against tabulated enthalpies (of metal halides, carbonyls and RuO₄), all four methods put the way from the gaseous precursor to the film too far uphill, by a mean 1.6 to 1.9 eV a molecule (47% to 57% of the mean size). Their spread doesn't show this error, and how it's shared among the steps is unknown.", "A random 162 steps were searched again on PET-MAD alone, about three times as hard and from another seed. In rev-vdW-DF2 its top was over 0.1 eV lower (about 14% of a typical barrier) in 24, and that much higher in 11. Only 10 of the lower ones were converged saddles that lead to the products, and those were at most 0.5 eV lower.", "As a test of the program alone, VASP made r²SCAN+rVV10 single points on the same structures for 1099 steps of smaller fragments without spin. Its barriers differed from our DFT code's by a mean 0.004 eV (0.6% of their mean size), and by at most 0.03."], "outcome": "The top is a saddle that was converged on DFT's forces, with a negative curvature along its mode. DFT relaxations from its two sides gave the structures before and after it. Those could stop at 0.05 eV/Å, so either may be a shelf and no true minimum.", "top_above_the_reactants_eV": {"rev-vdW-DF2": 0.08, "r²SCAN+rVV10": 0.09, "optB88-vdW": 0.1, "RPBE": 0.11, "range": "0.03 eV, of values near zero (0.02 eV without RPBE)"}, "top_above_the_free_molecule_eV": {"rev-vdW-DF2": -1.96, "r²SCAN+rVV10": -2.19, "optB88-vdW": -1.94, "RPBE": -1.01, "range": "1.18 eV, 66% of their mean size (0.25 eV without RPBE)", "signs": "agree"}, "reaction_energy_eV": {"rev-vdW-DF2": -0.27, "r²SCAN+rVV10": -0.39, "optB88-vdW": -0.16, "RPBE": -0.15, "range": "0.24 eV, 99% of their mean size (0.23 eV without RPBE)", "signs": "agree"}, "rates": {"about": "By transition-state theory, at kT/h over the highest in free energy of the top and the two sides, with no tunnelling, diffusion or count of equivalent paths. Where two fragments meet, a constant is per site, and is to be multiplied by both coverages. The adsorbate's atoms vibrate harmonically on a rigid slab, with imaginary modes and those under 50 cm⁻¹ raised to that, which understates the entropy of what is loosely bound.", "°C": [200, 300, 400], "forward": {"rev-vdW-DF2_zero_point_change_to_the_top_eV": -0.02, "rev-vdW-DF2_prefactor_over_the_top_at_300_°C_per_s": "4.9e+12", "log10_rate_constant_per_s": {"rev-vdW-DF2": [12.0, 12.1, 12.2], "r²SCAN+rVV10": [11.9, 12.0, 12.1], "optB88-vdW": [11.7, 11.9, 12.0], "RPBE": [11.7, 11.9, 12.0], "range": [0.3, 0.2, 0.2], "range_without_RPBE": [0.3, 0.2, 0.2]}}, "backward": {"rev-vdW-DF2_zero_point_change_to_the_top_eV": -0.01, "rev-vdW-DF2_prefactor_over_the_top_at_300_°C_per_s": "2.0e+12", "log10_rate_constant_per_s": {"rev-vdW-DF2": [8.7, 9.3, 9.8], "r²SCAN+rVV10": [7.3, 8.1, 8.8], "optB88-vdW": [9.5, 10.0, 10.4], "RPBE": [9.6, 10.1, 10.4], "range": [2.3, 2.0, 1.6], "range_without_RPBE": [2.2, 1.9, 1.6]}}, "from_the_gas": {"about": "Of an ideal gas that is trapped at every collision, and then either leaves or takes this step, on 15 sites a nm².", "collisions_per_site_and_s_at_10_Pa": [7500.0, 6800.0, 6300.0], "log10_chance_per_collision": {"rev-vdW-DF2": [0.0, 0.0, 0.0], "r²SCAN+rVV10": [0.0, 0.0, 0.0], "optB88-vdW": [0.0, 0.0, 0.0], "RPBE": [0.0, 0.0, 0.0], "range": [0.0, 0.0, 0.0], "range_without_RPBE": [0.0, 0.0, 0.0]}}}, "in_rev-vdW-DF2": {"apart": {"AlCl2F*": "Al to 2 Al and 1 Co; Cl to 1 Co; F to 1 Al", "AlClF*": "Al to 2 Al and 1 Co; Cl to 1 Co", "Cl*": "Cl to 1 Al and 2 Co"}, "along_the_path": {"before": {"eV_against_the_top_on_the_structures_mesh": -0.09, "parting_Al1–Cl3_Å": 2.31, "bonded": "Al to 2 Al and 2 Co; Cl to 1 Co; F to 1 Al"}, "top": {"eV_against_the_top_on_the_structures_mesh": 0.0, "parting_Al1–Cl3_Å": 2.61, "bonded": "Al to 2 Al and 2 Co; Cl to 1 Al and 1 Co; F to 1 Al"}, "after": {"eV_against_the_top_on_the_structures_mesh": -0.27, "parting_Al1–Cl3_Å": 3.48, "bonded": "Al to 2 Al and 2 Co; Cl to 1 Al and 2 Co; F to 1 Al"}}, "at_the_top": {"bonds_to_the_slab_Å": {"Al1–Co(s)": [2.35, 2.72], "Al1–Al(s)": [2.72, 2.93], "Cl3–Co(s)": [2.32], "Cl3–Al(s)": [2.68], "F4–Al(s)": [1.97]}, "own_bonds_Å": {"Al1–Cl2": 2.11, "Al1–Cl3": 2.61, "Al1–F4": 1.79}, "bader_charge_e": -0.35, "bader_charges_e": {"Al1": 2.07, "Cl2": -0.8, "Cl3": -0.67, "F4": -0.95}, "work_function_eV": {"clean": 5.0, "with_it": 5.63}, "d_band_centre_of_the_bonded_atoms_when_clean_eV": -0.72, "largest_move_of_a_slab_atom_Å": 0.19, "wavenumbers_cm-1": "86i 45 57 86 102 157 173 203 233 282 504 577", "structure_Å": "Al1 0.00 0.00 1.92; Cl2 1.05 -0.13 3.75; Cl3 -1.09 -2.37 2.02; F4 -1.62 0.74 2.11; Al(s) -1.86 0.92 0.16; Al(s) 1.55 -1.47 -0.09; Co(s) 0.67 0.83 -0.18; Co(s) -1.00 -1.48 -0.12; Al(s) -0.09 -3.80 -0.02"}}, "notes": ["No barrier was sought between the gas and its adsorbed state."], "run_times": ["a search for a fragment's poses with the learned potential PET-MAD (68 atoms): 299 s on 16 vCPUs (AMD EPYC).", "a search for a step's saddles with the learned potential PET-MAD (68 atoms): 477 s on 16 vCPUs (AMD EPYC).", "rev-vdW-DF2 search for a saddle and its ends in our DFT code, with the learned potential PET-MAD choosing the steps, 2 runs (68 atoms): 306 to 1,021 s each on 16 vCPUs (Intel Xeon).", "rev-vdW-DF2 relaxation of a slab in our DFT code (64 atoms): 17 s on 16 vCPUs (AMD EPYC).", "rev-vdW-DF2 single point on a slab in our DFT code, with a search for lower electronic states, 3 runs (64 to 68 atoms): 11 to 654 s each on 16 vCPUs (AMD EPYC, Intel Xeon).", "r²SCAN+rVV10 single point on a slab in our DFT code, with a search for lower electronic states, 2 runs (64 to 68 atoms): 62 to 232 s each on 16 vCPUs (AMD EPYC, Intel Xeon).", "optB88-vdW single point on a slab in our DFT code, with a search for lower electronic states, 2 runs (64 to 68 atoms): 23 s each on 16 vCPUs (AMD EPYC).", "RPBE single point on a slab in our DFT code, with a search for lower electronic states, 2 runs (64 to 68 atoms): 15 to 20 s each on 16 vCPUs (AMD EPYC).", "searches for saddles and their ends with a learned potential, and not DFT (68 atoms): 12 s on one shared H100.", "rev-vdW-DF2 force constants of an adsorbate by finite differences in our DFT code (68 atoms): 209 s on 16 vCPUs (AMD EPYC)."]}